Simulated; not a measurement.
{"formula": "NdYBr3", "space_group": "C2/m", "property": "band gap", "method": {"name": "HSE06, without phonons or spin–orbit coupling", "program": "our DFT code", "known_error": "In our tests on six semiconductors with 4f electrons in the core, HSE06's gap was narrower than the measured one, mostly an edge of absorption, by 0.35 eV on average and by up to 0.6."}, "notes": ["HSE06's band edges were sought on its k-mesh, at points where the ground state's bands lie at or near their edges, and where its own levels pointed to a narrower gap. So a place that symmetry doesn't fix is usually taken from those bands, and is only rough.", "Real 4f levels can lie within the gap, and absorb light below it.", "Coordinates of k are in the reciprocal axes of the conventional cell.", "The remaining notes are on the crystal's structure and ground state.", "Nd is calculated as trivalent, with its 4f electrons held in the core, so their moment and levels are left out. Its PAW file is pslibrary's, regenerated with an added f projector that was set by agreement with VASP.", "Nd is really divalent in salts such as its diiodide, but is held trivalent here. This crystal's salt-forming anions can't take three electrons from each Nd, so it may really hold Nd²⁺, with another gap, volume and energy, or lie above a mixture that does."], "caution": "The crystal's structure or ground state is in some doubt; see the notes after the results.", "values": {"band_gap_eV": 1.05, "gap_type": "indirect", "valence_top_at": "near k = (0, 0.22, 0)", "conduction_bottom_at": "near k = (0, 0.4, 0)", "least_direct_gap_eV": 1.16, "least_direct_gap_at": "near k = (0.07, 0.35, −0.05)"}, "structure": {"cell": {"a": 16.342, "b": 3.959, "c": 10.897, "beta": 118.89}, "sites": [["Nd", "4i", 0.137, 0, 0.2894], ["Y", "4i", 0.4169, 0, 0.0483], ["Br", "4i", 0.0521, 0, 0.7396], ["Br", "4i", 0.2267, 0, 0.114], ["Br", "4i", 0.3457, 0, 0.4859]], "relaxed_in": "r²SCAN+rVV10", "starting_structure": "a calculated one from the Alexandria database"}, "ground_state": {"method": "r²SCAN+rVV10", "program": "our DFT code", "energy_above_hull_meV_per_atom": 0, "band_gap_eV": 0.7, "magnetic_order_without_4f_moments": "none"}, "notes_on_the_results": {"notes": ["At their nearest, the two edges' k-points lie 0.29 Å⁻¹ apart.", "The remaining notes are on the crystal's structure and ground state.", "The crystal's strongest bonds, judged by their lengths, formed layers before its relaxation, and now form a three-dimensional network."]}, "run_times": {"this_property": ["Our DFT code, HSE06 single point with band energies (10 atoms, 54 k-points, bands at 9 k-points): 3.3 min on 16 vCPUs (Intel Xeon 6975P-C)."]}}